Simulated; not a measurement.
{"formula": "MgSO4", "space_group": "Cmcm", "property": "point defect", "of": {"defect": "Li on Mg's site"}, "method": {"name": "r²SCAN supercell at one k-point, searched from several starting structures in PBEsol, relaxed in VASP, given its energies by single points in our DFT code, corrected for its size, and set against HSE06's band edges", "program": "VASP 6.6.1 for the supercells' structures, with our DFT code for their energies, our DFT code for the band edges and the permittivity, and pydefect 0.10.1 for the correction", "known_error": "Twenty-four acceptors' levels were 0.26 eV from measured ones on average, and mostly too deep, and localised holes were up to 0.8 eV too deep; formation energies were 0.5 eV off for Schottky and Frenkel pairs, nearly all in halides, and a like calculation of neutral oxygen vacancies was 0.8 eV off. All those tests but the oxygen vacancies' had VASP's energies for the supercells, and not our DFT code's. The cells weren't relaxed again in our DFT code, which would usually change the energies only slightly. A capture's relaxation and emission peak are more sensitive to that."}, "notes": ["Charges from +3 to −1 were calculated, in a supercell of 96 atoms whose images lie 10.4 Å apart. There, at one mean-value k-point, away from Γ, VASP relaxed 13 defect structures with PBEsol, and then, with r²SCAN, the best at each charge that the defect held. A relaxation stops, often at its first step in the second functional, once it is predicted to gain under 4 meV more in the first or 8 meV in the second, and that gain is counted. One that runs out of steps may have up to 50 meV left. The size correction (after Kumagai and Oba) uses a static permittivity of 5.0 to 8.6 by axis.", "The remaining notes are on the crystal's structure and ground state.", "The gap in r²SCAN is typically 20 to 30% too narrow, by our tests."], "caution": "Some of these results are doubtful; see the notes after them.", "values": {"host_band_gap_eV": 7.79, "stable_charges": [0, -1], "further_charges_may_be_stable": true, "transition_levels": [{"charges": "0/-1", "above_valence_band_eV": 1.89, "below_conduction_band_eV": 5.9, "kind": "hole localised at the defect"}], "formation_energy_with_fermi_level_at_valence_band_top_eV": {"+1": null, "0": 1.04, "-1": 2.92}, "formation_energy_with_fermi_level_in_mid_gap_eV": -0.97, "growth_for_these_energies": {"favours_the_defect": "most", "chemical_potentials_from_elements_at_0_K_eV": {"Li": -4.05, "Mg": -6.45}, "in_equilibrium_with": ["O₂ gas at 1000 K and 1 bar", "solid MgS₂O₇ from the Materials Project", "solid Li₂Mg₂(SO₄)₃ from the Materials Project"]}, "unpaired_electrons": {"0": 1, "-1": 0}, "capture_of_a_carrier": {"charge_before": 0, "captures": "electron", "zero_phonon_line_eV": 5.9, "relaxation_energy_eV": 1.61, "mean_phonon_energy_meV": 103, "huang_rhys_factor": 15.7, "classical_barrier_to_nonradiative_capture_eV": 2.85, "emission_peak_if_radiative_eV": 4.29, "emission_width_at_300_K_eV": 0.98}}, "structure": {"cell": {"a": 5.184, "b": 7.899, "c": 6.464}, "sites": [["Mg", "4a", 0, 0, 0], ["S", "4c", 0, 0.351, 0.25], ["O", "8f", 0, 0.2493, 0.0621], ["O", "8g", 0.2346, 0.4622, 0.25]], "relaxed_in": "r²SCAN", "starting_structure": "a measured one from the Crystallography Open Database"}, "ground_state": {"method": "r²SCAN", "program": "our DFT code", "energy_above_hull_meV_per_atom": 0, "magnetic_order": "none"}, "notes_on_the_results": {"notes": ["Aligned by the mean electrostatic potential, HSE06's valence-band top lies 0.87 eV below r²SCAN's, and its conduction-band bottom 0.38 eV above r²SCAN's, whose gap is 6.53 eV with the supercell's settings. Unless it is said below, a deep level stays put while those edges move, so its depth changes by that edge's shift.", "The formation energies and levels are from single points in our DFT code with r²SCAN, at the same k-point, on the structures that VASP relaxed: the perfect cell's and the defect's at charges of +2, +1, 0 and −1, and also as the trapped hole distorts it. The elements' energies are our DFT code's too, as the chemical potentials are. The structures, the spins, the orbitals that decide which states count and the relaxation that follows a capture are VASP's. So are r²SCAN's own gap and band edges above, and the energy by which the perfect crystal traps a carrier, which therefore compares only roughly with the energies here.", "At the level (0/−1) the hole is localised on a single O (one with 1 Li and 1 S neighbours). Its energy is taken from the orbital that it empties, in the distorted cell with that orbital filled, since r²SCAN would spread it out, and moves with the valence-band top from r²SCAN to HSE06. It isn't known whether the defect can turn positive, since no starting structure put a second hole into the first one's distortion.", "At a charge of −1, it has 6 O at 2.01 to 2.23 Å, where Mg had 6 O at 2.01 to 2.14 Å. At a charge of 0 the defect has the localised hole. 74% of its orbital is on one O, with 15% in all on two more O nearby. The first O's bond to S, of 1.43 Å, lengthens by 0.12 Å, and its bond to Li, of 2.01 Å, lengthens by 0.22 Å.", "At a charge of 0 the defect can capture an electron from the conduction-band bottom, which frees 5.90 eV. The atoms then move, by 1.9 amu^½ Å in mass-weighted distance, and give 1.61 eV to phonons, so the emission peaks at 4.29 eV. Of that relaxation, 0.44 eV is the correction for the cell's size, mostly for the ions' polarisation beyond it. The motion and its forces are only those within the cell. By the forces that set off that motion, the phonons' mean energy is 103 meV, and so the Huang–Rhys factor is 16. That makes the band 0.96 eV wide at half its height in the cold, and 0.98 eV at 300 K. The two states' parabolas cross 2.8 eV up, which is the classical barrier to capture without light. Any error in HSE06's gap passes into these energies. Stiff modes rule the phonons' mean energy, so the Huang–Rhys factor is a lower bound. The electron is taken from its band's edge, though by this method it first traps itself in this crystal, by 1.67 eV, which would lower the zero-phonon line by as much. In our tests in GaN, this method's emission peaks were 0.15 to 0.9 eV too low.", "By this method a hole also traps itself in the perfect crystal, by 0.91 eV, so no more than the rest of its depth binds it to the defect.", "O₂ is taken as no richer than at 1000 K and 1 bar, and all else is at 0 K. With the Fermi level less than 4.86 eV below the conduction-band bottom its energy is below zero, so it would form until it had pushed the Fermi level back.", "Only the nearest neighbours are listed, so longer bonds may be left out. HSE06 often makes so wide a gap too narrow, by a few tenths of an eV or, in the widest, by over 2 eV, so levels may lie further from one edge or both than is given, and one just inside the true gap may be missed. The edges' error also passes into the formation energies of charged states, and of those with a shallow or localised carrier.", "With two or more holes, this defect may have a lower structure than the search found, since two O atoms can then bond, and not every pair was tried. So the values that this is likeliest to change aren't given, and the others are for the structures that were found."]}, "run_times": {"this_property": ["Our DFT code, r²SCAN single point, 7 runs: from 6 s (12 atoms, 72 k-points) to 98 s (96 atoms, 1 k-point, spin-polarised) on 4 vCPUs, summing to 5.3 min.", "Our DFT code, HSE06 single point with band energies (12 atoms, 48 k-points, bands at 1 k-point): 16 s on 16 vCPUs (AMD EPYC).", "Our DFT code, r²SCAN single point with band energies, 2 runs (12 atoms, 180 k-points): 10 s (bands at 4 k-points) and 11 s (bands at 18 k-points) on 4 vCPUs.", "Our DFT code, r²SCAN DFPT Γ-point phonons, permittivity and Born charges with their ground state (12 atoms, 72 k-points, further k-points of its own for the field's response): 17 s on 16 vCPUs (AMD EPYC).", "pydefect, finite-size charge corrections, 20 runs: 2 to 4 s each on 4 vCPUs, summing to 58 s.", "Its runs, timed or not, include those on the perfect crystal, and any on an element, but not those behind its hull of competing phases."]}}